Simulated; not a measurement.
{"formula": "Ta5VW4", "space_group": "P4/mmm", "property": "orbital make-up of the electronic states", "method": {"name": "r²SCAN, with Löwdin's projections of the states", "program": "our DFT code", "known_error": "In our tests on 61 crystals, our DFT code and VASP agreed within 0.05 eV on a centre and 1 point on a share nine times in ten, but another choice of orbitals often changes a share by 10 to 60% of itself, and typically moves a centre by 0.1 eV, or by 0.3 for an early metal's d and 0.7 for a metal's p."}, "notes": ["Our DFT code projects the states on free atoms' orbitals, made orthogonal by Löwdin's method, and our own script averages over energy, so counts and shares are approximate.", "A shell's centre is the mean energy of the middle 80% of its filled states, over all its element's atoms, and its marks are the means around their 10% and 90% points. Its count includes its share of the bonds, so a formally empty shell has one too.", "Energies are from the Fermi level, and states are counted down to −17 eV. A shell may have gaps between its marks, so its centre is a mean and needn't be a level. Weight in a distant band can pull a mark far out, and the centre too.", "Densities of states are of both spins, and are converged to about 5%, except beside narrow peaks and in dips. Those at the Fermi level are averaged over about 0.1 eV, so beside a steep edge they take in its tail.", "The rest of the states lies in shells that aren't named, such as most elements' outer s, or in no orbital, as between the atoms. Most metals' empty p shells aren't projected on, so their neighbours' counts and shares take in part of that weight.", "These states are calculated without spin–orbit coupling, which would split Ta 5d and W 5d.", "The remaining notes are on the crystal's structure and ground state.", "r²SCAN can give a metal moments that are too large, or that the real one lacks, and can choose the wrong order."], "values": {"filled_shells": {"Ta 5d": {"electrons_per_atom": 4.0, "centre_eV": -2.13, "lower_mark_eV": -4.3, "upper_mark_eV": -0.5}, "V 3d": {"electrons_per_atom": 3.8, "centre_eV": -1.57, "lower_mark_eV": -3.4, "upper_mark_eV": -0.4}, "W 5d": {"electrons_per_atom": 5.0, "centre_eV": -2.06, "lower_mark_eV": -4.2, "upper_mark_eV": -0.5}}, "states_at_the_fermi_level_per_eV_per_atom": 0.85, "mean_states_per_eV_per_atom_in_ranges_from_the_fermi_level": {"−1.5 to 0 eV": 1.26, "−0.3 to 0 eV": 0.9, "0 to 0.3 eV": 0.7, "0 to 1.5 eV": 0.46}, "shares_at_the_fermi_level_percent": {"Ta 5d": 36, "W 5d": 35, "V 3d": 15, "the rest": 14}, "states_at_the_fermi_level_per_eV_per_atom_of_its_element": {"Ta 5d": 0.62, "V 3d": 1.25, "W 5d": 0.74}}, "structure": {"cell": {"a": 3.227, "c": 16.033}, "sites": [["Ta", "1a", 0, 0, 0], ["Ta", "2g", 0, 0, 0.2013], ["Ta", "2g", 0, 0, 0.4009], ["V", "1d", 0.5, 0.5, 0.5], ["W", "2h", 0.5, 0.5, 0.1006], ["W", "2h", 0.5, 0.5, 0.3027]], "relaxed_in": "r²SCAN", "starting_structure": "a calculated one from the Alexandria database"}, "ground_state": {"method": "r²SCAN", "program": "our DFT code", "energy_above_hull_meV_per_atom": 35, "magnetic_order": "antiferromagnetic"}, "notes_on_the_results": {"notes": ["Within 1.5 eV of the Fermi level the density of states, per eV and atom and averaged over about 0.1 eV, is highest (1.59) at −0.85 eV. It stays above half of that from −2.33 to +0.03 eV, which reaches beyond those 1.5 eV. Within 1.5 eV of the Fermi level it is lowest (0.28) at +1.45 eV."]}, "run_times": {"this_property": ["Our DFT code, r²SCAN single point with density of states (20 atoms, 192 k-points, 900-point k-mesh for the density of states, spin-polarised): 68 s on 16 vCPUs (AMD EPYC)."]}}